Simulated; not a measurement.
{"molecule": "GaF3(NCMe)", "what": "The cross section and rate for the ionisation of (acetonitrile)trifluorogallium by electrons, with its polarisability, in the gas", "formula": "C2H3F3GaN", "ligands": {"NCMe": "acetonitrile"}, "about": "Each species is calculated as one molecule in vacuum, in its lowest form found. Molecules are chosen to fill series, and some have never been made.", "series": ["The ions of MF3(NCMe), in the gas", "The ions of Ga(NCMe)X3, in the gas", "The ions of GaF3L (L neutral), in the gas"], "method": {"structure": "The lowest form found of the neutral, a singlet, from starts that the learned potential OrbMol-v2 proposed. It was relaxed in ωB97X-D3(BJ), in PySCF.", "cross_section": "The binary-encounter-Bethe (BEB) model of Kim and Rudd (Phys. Rev. A 50, 3954), a formula with no fitted constant, on the binding and kinetic energies of Hartree–Fock orbitals from PySCF 2.15.1. Those are in def2-TZVP. The level with the largest share (100%) of the orbital that ωB97X-D3(BJ)'s ion lacks is moved to ωB97M-V's vertical ionisation energy, as is any that lies above that, and the others keep Hartree–Fock's energies, which are often too deep. The rates depend strongly on those levels, so they're rougher than the peak. It's the total over all the ions that a collision gives, but leaves out excitation followed by autoionisation. Orbitals of like energies are listed together. Atoms beyond Ne have that basis uncontracted, and SBKJC core potentials, after Huo and Kim (Chem. Phys. Lett. 319, 576). Ionisation from those cores is left out.", "on_G₀W₀'s_levels": "The same sum, on ωB97X-D3(BJ)'s orbitals in that basis, with their binding energies from PySCF's G₀W₀ (density-fitted, by analytic continuation), and with no level moved. Each estimates a band of the photoelectron spectrum, without spin–orbit coupling, though beyond about 20 eV a real band often breaks up into satellites. Levels that DFT puts deeper than 40 eV only keep DFT's energies, and are marked so. A level's make-up is Löwdin's, in the free atoms' orbitals.", "dipole_and_polarisability": "ωB97M-V without its VV10 term, in PySCF, with all electrons in x2c-TZVPPall and diffuse functions. The polarisability is the electronic part alone, from the dipole in small static fields."}, "checks_against_measurements": ["On 13 measured peak cross sections of main-group molecules (etchants, CO2 and halides of Si, Ga, Ge and Sn), BEB on Hartree–Fock's levels is off by a mean of 1.54 Å² (20.6%), and it misses the limits that were set beforehand (20% in values, 50% in their differences, and 85% of those with the right sign). Its mean signed error is -9.8%, and its largest is 3.71 Å². Its differences between related molecules are 38% off, and 10 of the 11 that are clearly not zero have the right sign. On those 13, BEB on G₀W₀'s levels is off by 22.7%, and misses the limits too. On 7 more (alcohols, oxides of nitrogen and C2H2), which are too few to judge, the two are off by 12.5% and 20.6%, or 16.1% and 19.5% with a rough value for SiMe4.", "The rates, and the cross sections away from the peak, aren't checked.", "On 240 measured photoelectron bands up to 20 eV, of 50 small closed-shell molecules with no metal (matched in order), G₀W₀ is off by a mean of 0.24 eV (1.6%) and at most 1.0 eV, which passes the limit of 3% that was set beforehand. On 58 measured first bands of closed shells, many with heavy atoms, G₀W₀ is off by a mean of 0.15 eV (1.3%) and at most 0.5 eV, which passes the limit of 3% that was set beforehand. Radicals' aren't checked.", "On 16 measured polarisabilities (of hydrides, halides, three metallocenes and OsO4), ωB97M-V is off by a mean of 0.31 Å³ (3.6%), which passes the limit of 6% that was set beforehand, as do its trends. It had no case like this one, so this counts as unchecked."], "doubts": ["Some of these results are doubtful; see the notes after them."], "vertical_ionisation_energy_eV": {"ωB97M-V": 13.02, "PBE0-D3(BJ)": 12.46, "r²SCAN-D4": 11.87, "B2GP-PLYP-D3(BJ)": 13.05, "CCSD(T)": 13.48}, "Hartree–Fock_orbitals_[binding_eV,kinetic_eV,electrons]": [[15.2, 46.4, 4], [15.5, 90.1, 6, "moved to the ionisation energy"], [15.8, 81.7, 6], [16.7, 77.0, 4], [17.6, 74.6, 2], [18.8, 27.5, 4], [19.7, 45.1, 2], [21.4, 48.6, 2], [30.1, 39.6, 2], [32.5, 346.4, 10], [36.1, 63.3, 2], [40.9, 107.7, 6], [123.7, 166.5, 6], [179.6, 88.4, 2], [309.2, 435.8, 4], [426.2, 601.9, 2], [713.5, 1013.4, 6]], "BEB_cross_section_Å²": {"15 eV": 0.214, "20 eV": 1.72, "30 eV": 5.12, "50 eV": 8.82, "70 eV": 10.3, "100 eV": 10.9, "200 eV": 9.83, "500 eV": 6.5, "1000 eV": 4.17}, "its_peak": {"eV": 106, "Å²": 10.9}, "BEB_rate_coefficient_for_Maxwellian_electrons_m³_per_s": {"kT = 2 eV": {"value": 4.2e-17, "with_the_methods'_highest_and_lowest_ionisation_energies": [3.6e-17, 6.8e-17]}, "kT = 3 eV": {"value": 6.2e-16, "with_the_methods'_highest_and_lowest_ionisation_energies": [5.6e-16, 8.2e-16]}, "kT = 5 eV": {"value": 6.5e-15, "with_the_methods'_highest_and_lowest_ionisation_energies": [6.1e-15, 7.5e-15]}, "kT = 10 eV": {"value": 4.9e-14, "with_the_methods'_highest_and_lowest_ionisation_energies": [4.7e-14, 5.3e-14]}}, "on_G₀W₀'s_levels": {"G₀W₀_levels_[binding_eV,kinetic_eV,electrons,make-up]": [[13.5, 91.0, 10, "98% F 2p"], [13.8, 85.8, 2, "88% F 2p"], [14.6, 74.8, 4, "74% F 2p"], [15.1, 47.6, 4, "40% N 2p, 28% C 2p"], [15.8, 76.6, 2, "67% F 2p"], [17.9, 28.4, 4, "63% C 2p, 24% H 1s"], [18.1, 48.1, 2, "29% C 2p, 29% N 2p"], [19.6, 48.4, 2, "31% C 2p, 20% N 2p"], [26.9, 47.9, 2, "47% C 2s, 24% C 2p"], [27.1, 344.8, 10, "96% Ga 3d"], [31.2, 62.9, 2, "43% N 2s, 28% C 2s"], [35.1, 107.9, 6, "88% F 2s"], [105.6, 165.3, 6, "100% Ga 3p", "DFT's"], [156.4, 87.7, 2, "100% Ga 3s", "DFT's"], [282.9, 435.3, 4, "99% C 1s", "DFT's"], [394.7, 601.2, 2, "99% N 1s", "DFT's"], [671.9, 1012.9, 6, "100% F 1s", "DFT's"]], "BEB_cross_section_Å²": {"15 eV": 0.294, "20 eV": 2.29, "30 eV": 6.04, "50 eV": 10.1, "70 eV": 11.6, "100 eV": 12.2, "200 eV": 10.9, "500 eV": 7.19, "1000 eV": 4.61}, "its_peak": {"eV": 102, "Å²": 12.2}, "BEB_rate_coefficient_for_Maxwellian_electrons_m³_per_s": {"kT = 2 eV": 5.5e-17, "kT = 3 eV": 8e-16, "kT = 5 eV": 8.1e-15, "kT = 10 eV": 5.8e-14}, "agreement": "Its first level, at 13.46 eV, is 3% above ωB97M-V's vertical ionisation energy. Its peak is 12% above that on Hartree–Fock's levels, and its rate at kT = 3 eV is 30% above theirs."}, "in_ωB97M-V": {"dipole_moment_D": 9.92, "mean_polarisability_Å³": 8.08}, "atoms_in_ωB97X-D3(BJ)_Å": "Ga 0.000 0.000 0.000; F 1.156 1.059 -0.791; F -0.118 0.125 1.747; F -1.487 -0.343 -0.869; C 2.132 -4.117 -0.376; C 1.474 -2.825 -0.264; N 0.956 -1.812 -0.175; H 3.194 -3.963 -0.571; H 1.684 -4.677 -1.198; H 2.004 -4.666 0.557", "notes_on_the_results": {"doubts": ["ωB97M-V is 0.47 eV from CCSD(T) for the vertical ionisation energy, so the main value is unsure."]}, "run_times": ["ωB97X-D3(BJ) relaxations of a neutral species, with its vibrations, and its single points in four functionals and with spin–orbit coupling, and its ions at that structure, its Hartree–Fock orbitals and its dipole in small fields, in PySCF (10 atoms): 585 s on 8 vCPUs (AMD EPYC).", "ωB97X-D3(BJ) single points of a neutral and its cation, with the neutral's Hartree–Fock orbitals and G0W0 levels, in PySCF (10 atoms): 128 s on 4 vCPUs (AMD EPYC)."]}